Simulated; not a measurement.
{"formula": "NiIrP", "space_group": "F-43m", "property": "optical response and colour of a metal", "method": {"name": "r²SCAN", "program": "dft", "known_error": "In our tests on 21 metals, its reflectance near 633 nm missed the measured one by 4 percentage points in the median, but by 19 to 28 in copper, TiN and AuAl₂, and in an earlier test by 38 in VN."}, "notes": ["The spectrum is that of independent particles, without local fields or spin–orbit coupling. The free electrons' damping isn't calculated, but taken as 0.1 eV. The transitions between bands are smeared by 0.1 eV, and their lifetimes, which would smooth peaks and dips, are left out.", "A reflectance is a flat surface's at normal incidence, and the colour is that of its mirror reflection in daylight. They and ε are means over polarisations. The film is free-standing and has that mean ε, and the sunlight is AM1.5G. The sphere is far smaller than the wavelength, and a value for a range is a mean over photon energy.", "The lowest plasmon is taken as the first energy at which ε₁ rises through zero with an ε₂ under 2, or under 5 if that zero is sharp. The strongest peak of energy loss can lie far higher. Over 8 eV ε₁ often grazes zero, so the plasmon can be many eV wide, and another zero could have counted. Its energy hasn't been tested against measurement."], "values": {"unscreened_plasma_energy_of_free_electrons_eV": 6.0, "lowest_plasmon_eV": 22.46, "interband_onset_eV": null, "reflectance_percent": {"450 nm": 42, "550 nm": 51, "633 nm": 60, "650 nm": 61}, "permittivity_at_633_nm": {"ε1": -6.6, "ε2": 16}, "interband_ε2": {"0.5 eV": 44, "0.75 eV": 38, "1 eV": 32, "1.25 eV": 24, "1.5 eV": 22, "2 eV": 15, "3 eV": 12, "5 eV": 11}, "plasmonic_quality_−ε1/ε2_at_633_nm": 0.42, "colour_CIELAB": {"L*": 77, "a*": 2, "b*": 10, "C*": 10}, "sunlight_absorbed_by_an_opaque_piece_percent": 38, "daylight_through_a_10_nm_film_percent": 31, "absorption_of_a_small_sphere_in_water_um2_per_um3": {"400 to 700 nm": 19, "700 to 1350 nm": 5.3}, "mean_interband_ε2_from_800_to_2500_nm": 31}, "structure": {"cell": {"a": 5.387}, "sites": [["Ni", "4a", 0, 0, 0], ["Ir", "4b", 0.5, 0.5, 0.5], ["P", "4c", 0.25, 0.25, 0.25]], "relaxed_in": "r²SCAN", "starting_structure": "a calculated one from the Alexandria database"}, "ground_state": {"method": "r²SCAN", "program": "dft", "energy_above_hull_meV_per_atom": 0, "magnetic_order": "none"}, "notes_on_the_results": {"notes": ["The mean ε₁ first rises through zero at 2.68 eV, but with an ε₂ of 11 that is too damped to count as a plasmon. The lowest zero that is sharp, or has little loss, is the plasmon at 22.46 eV.", "The mean ε₂ of the transitions between bands is already over 1 at 0.3 eV, the lowest energy that is looked at, so no onset is given. A clear window, in which it stays under 1 just above the plasmon, is looked for only where the plasmon lies under 5 eV.", "The absorption of a small sphere of it in water has no strong, clear peak between 0.5 and 5 eV, but rises to 44 μm² per μm³ by 5 eV. The sphere's plasmon needs ε₁ near −3.5 and a small ε₂."]}, "run_times": {"this_property": ["r²SCAN single point with independent-particle optics (3 atoms, 12×12×12 k-mesh, 24 empty bands, k·p interpolation between the k-points): 1.8 min on 4 vCPUs (AMD EPYC)."]}}